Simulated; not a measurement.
{"formula": "BaHfAs2", "space_group": "P6_3/mmc", "property": "relaxed structure and formation energy", "method": {"name": "r²SCAN+rVV10", "program": "dft"}, "notes": ["A learned potential took the relaxation's first steps, and DFT finished it. No distortion of lower symmetry was looked for, except any that an order of spins or orbitals brings, so the crystal may be unstable against one.", "The values with spin–orbit coupling rest on a further run, with no atom moved. All the others leave it out.", "The hull is built from a list of measured and predicted phases of these elements, in the same method. Most of those were relaxed by a learned potential and then loosely by DFT, which in a few left the potential's cell as it was.", "In our tests the cohesive energies of 22 transition metals missed by 0.4 eV per atom on average, and a compound carries its elements' errors in proportion.", "The states at the Fermi level are averaged over about 0.1 eV.", "The formation energy is relative to bcc Ba, hcp Hf and grey As."], "structure": {"cell": {"a": 4.041, "c": 14.724}, "sites": [["Ba", "2c", "1/3", "2/3", 0.25], ["Hf", "2a", 0, 0, 0], ["As", "4f", "1/3", "2/3", 0.5991]], "relaxed_in": "r²SCAN+rVV10", "before_relaxation": {"source": "a calculated one, made by putting other elements into a structure from the Materials Project or the Crystallography Open Database and relaxing it with the learned potential PET-OMat", "space_group": "P6_3/mmc", "cell": {"a": 4.084, "c": 14.831}, "sites": [["Ba", "2c", "1/3", "2/3", 0.25], ["Hf", "2a", 0, 0, 0], ["As", "4f", "1/3", "2/3", 0.5982]]}}, "values": {"formation_energy_eV_per_atom": -1.294, "energy_above_hull_meV_per_atom": 0, "cohesive_energy_eV_per_atom": 5.05, "band_gap_eV": 0.0, "states_at_fermi_level_per_eV_per_atom": 0.15, "unenhanced_sommerfeld_coefficient_mJ_per_K2_per_mol_of_atoms": 0.35, "density_g_per_cm3": 7.43, "volume_Å3_per_atom": 26.03, "magnetic_order": "none", "formation_energy_with_spin_orbit_eV_per_atom": -1.295, "band_gap_with_spin_orbit_eV": 0.0, "states_at_fermi_level_with_spin_orbit_per_eV_per_atom": 0.15, "dimensions_of_bonding": 3, "is_polar": false, "nearest_neighbours_Å": {"Hf–As": 2.75, "Ba–As": 3.22}, "neighbours": {"Ba": "6 As at 3.22 Å [BaAs₆ trigonal prism]", "Hf": "6 As at 2.75 Å [HfAs₆ octahedron, angles 86 to 94°]", "As": "3 Hf at 2.75 Å and 3 Ba at 3.22 Å"}, "lowest_mixture_of_other_formulas": [{"formula": "Ba2HfAs3", "space_group": "Cmcm", "share_of_atoms": 0.75, "formation_energy_eV_per_atom": -1.286, "structure_is_from": "Alexandria"}, {"formula": "HfAs", "space_group": "P6_3/mmc", "share_of_atoms": 0.25, "formation_energy_eV_per_atom": -1.174, "structure_is_from": "the Materials Project"}], "energy_above_that_mixture_meV_per_atom": -36}, "notes_on_the_results": {"notes": ["Through its 6 As, Ba shares edges with 6 Ba and 6 Hf, and corners with 6 Hf. Through its 6 As, Hf shares edges with 6 Ba and 6 Hf, and corners with 6 Ba.", "Another structure of this formula, one from Alexandria in space group R-3m, lies 6 meV per atom above the crystal.", "No moments survive from a start with parallel spins.", "It has no gap, as the valence and conduction bands overlap, by at least 0.64 eV.", "With spin–orbit coupling it has no gap, as the valence and conduction bands overlap by at least 0.69 eV. Without it there is none, as they overlap by at least 0.64 eV. The two overlaps come from different k-points, so a change in them needn't all be the coupling's."], "on_the_method": {"known_error": "On compounds with a large volume per atom in our tests, it missed measured formation enthalpies by 0.06 eV per atom and volumes by 1.7% on average. Its competing phases and elements may have used any of our builds. Put on one zero, their energies agreed within 0.13 meV per atom in nine of ten, but about one magnetic run in fifty ended in another state."}}, "run_times": {"relaxation_and_ground_state": ["The learned potential PET-MAD, first guess at the structure, which DFT may not use (8 atoms): 10 s on 4 vCPUs (AMD EPYC).", "r²SCAN+rVV10 single point, 4 runs (8 atoms): from 6 s (72 k-points, spin-polarised) to 12 s (576 k-points) on 4 vCPUs (AMD EPYC), summing to 34 s.", "r²SCAN+rVV10 relaxation (8 atoms, 243 k-points, 5 steps): 10 s on 16 vCPUs (Intel Xeon).", "r²SCAN+rVV10 single point with band energies, 2 runs (8 atoms, 300 k-points): 8 s (bands at 284 k-points) and 9 s (bands at 108 k-points) on 16 vCPUs.", "r²SCAN+rVV10 single point with band energies (8 atoms, 300 k-points, bands at 18 k-points): 9 s on 4 vCPUs (AMD EPYC).", "r²SCAN+rVV10 single point with density of states (8 atoms, 98 k-points, 784-point k-mesh for the density of states): 11 s on 4 vCPUs (AMD EPYC).", "r²SCAN+rVV10+SOC single point with density of states (8 atoms, 98 k-points, 784-point k-mesh for the density of states): 32 s on 16 vCPUs (Intel Xeon).", "r²SCAN+rVV10+SOC single point with band energies (8 atoms, 98 k-points, bands at 9 k-points): 14 s on 16 vCPUs (Intel Xeon).", "Together these used 24 vCPU-minutes."]}}